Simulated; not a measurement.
{"formula": "KNaNpCl6", "space_group": "P-31c", "property": "relaxed structure and formation energy", "method": {"name": "r²SCAN+rVV10", "program": "dft", "known_error": "On compounds of Pa to Cm in our tests, with or without rVV10, it missed over 50 measured formation enthalpies by 0.07 to 0.08 eV per atom and 147 volumes by 2.2% on average."}, "notes": ["A learned potential took the relaxation's first steps, and DFT finished it. No distortion of lower symmetry was looked for, except any that an order of spins or orbitals brings, so the crystal may be unstable against one.", "The values with spin–orbit coupling rest on a further run, with no atom moved and the spins started along c. All the others leave it out. With Pa to Cm we haven't tested the coupling's effect on the formation energy against measurement, and it can differ much between functionals and between programs.", "The hull is built from a list of measured and predicted phases of these elements, in the same method. Most of those were relaxed by a learned potential and then loosely by DFT, which in a few left the potential's cell as it was.", "In our tests the cohesive energies of Th to Cm missed by up to 1 eV per atom.", "The formation energy is relative to bcc K, bcc Na, α-Np and Cl₂ molecules.", "Our list of phases has no other structure of this formula, so none was compared.", "A partly filled 5f shell has several states in r²SCAN, and a calculation can end in one that is up to 0.1 eV per atom above the lowest, with another gap and another ranking of the magnetic orders.", "The moments on neptunium are the spins alone, without the orbital moment, which opposes the spin and is usually as large or larger. The real moments on neptunium, and their order, may be quite different, or they may vanish.", "Neptunium has no stable isotope, so this crystal is radioactive.", "With spin–orbit coupling a gap in r²SCAN+rVV10 is usually too narrow, so it needn't be nearer the real one than the gap without.", "r²SCAN+rVV10 can choose the wrong magnetic order, or give one to a crystal that really has none."], "caution": "Some of these results are doubtful; see the notes after them.", "values": {"formation_energy_eV_per_atom": -2.241, "energy_above_hull_meV_per_atom": 8, "cohesive_energy_eV_per_atom": 3.89, "band_gap_eV": 1.88, "gap_is_direct": true, "least_direct_gap_eV": 1.88, "density_g_per_cm3": 3.1, "volume_Å3_per_atom": 30.5, "magnetic_order": "ferromagnetic", "kind_of_order_is_decided_in_this_method": false, "net_moment_μB_per_formula_unit": 3.0, "formation_energy_with_spin_orbit_eV_per_atom": -2.239, "band_gap_with_spin_orbit_eV": 1.63, "dimensions_of_bonding": 3, "is_polar": false, "nearest_neighbours_Å": {"Np–Cl": 2.61, "Na–Cl": 2.77, "K–Cl": 3.09}, "neighbours": {"K": "6 Cl at 3.09 Å [KCl₆ octahedron]", "Na": "6 Cl at 2.77 Å [NaCl₆ octahedron, angles 79 to 94°]", "Np": "6 Cl at 2.61 Å [NpCl₆ octahedron, angles 85 to 94°]", "Cl": "1 Np at 2.61 Å, 1 Na at 2.77 Å and 1 K at 3.09 Å"}, "lowest_mixture_of_other_formulas": [{"formula": "K2NpCl6", "space_group": "P2_1/c", "share_of_atoms": 0.5, "formation_energy_eV_per_atom": -2.307, "structure_is_from": "Alexandria"}, {"formula": "Na2NpCl6", "space_group": "P4_2/mnm", "share_of_atoms": 0.5, "formation_energy_eV_per_atom": -2.19, "structure_is_from": "Alexandria"}], "energy_above_that_mixture_meV_per_atom": 8}, "structure": {"cell": {"a": 7.021, "c": 12.859}, "sites": [["K", "2b", 0, 0, 0], ["Na", "2c", "1/3", "2/3", 0.25], ["Np", "2d", "2/3", "1/3", 0.25], ["Cl", "12i", 0.0173, 0.3736, 0.6337]], "relaxed_in": "r²SCAN+rVV10", "before_relaxation": {"source": "a calculated one from the Alexandria database", "space_group": "P-31c", "cell": {"a": 7.163, "c": 13.54}, "sites": [["K", "2b", 0, 0, 0], ["Na", "2c", "1/3", "2/3", 0.25], ["Np", "2d", "2/3", "1/3", 0.25], ["Cl", "12i", 0.0242, 0.376, 0.6393]]}}, "notes_on_the_results": {"notes": ["Through its 6 Cl, Na shares edges with 3 Np. Through its 6 Cl, Np shares edges with 3 Na. That count leaves out K.", "The magnetic order is undecided, since the lowest states are too close to rank with confidence. The spins lie 7.0 Å or more apart and hardly couple, so they would be paramagnetic at all but the lowest temperatures.", "The band gap is direct, at Γ. Both edges of the gap belong to the majority spin. The conduction bands are as low at M, to within 0.01 eV. r²SCAN puts the filled 5f levels of neptunium too high and the empty ones too low, so the real gap may be much wider than r²SCAN's, as it was by 1.5 to 2 eV in our tests of three dioxides."]}, "run_times": {"relaxation_and_ground_state": ["The learned potential PET-OMat, first guess at the structure, which DFT may not use (18 atoms): 10 s on 4 vCPUs (AMD EPYC).", "r²SCAN+rVV10 single point, 7 runs (spin-polarised): from 22 s (18 atoms, 32 k-points) to 87 s (36 atoms, 16 k-points, light settings) on 16 vCPUs, summing to 5.0 min.", "r²SCAN+rVV10 single point, 5 runs (18 atoms, light settings): from 27 s (12 k-points) to 63 s (32 k-points, spin-polarised) on 4 vCPUs (Intel Xeon), summing to 4.3 min.", "r²SCAN+rVV10 relaxation (18 atoms, 32 k-points, spin-polarised, 8 steps): 2.1 min on 16 vCPUs (Intel Xeon).", "r²SCAN+rVV10 single point with band energies, 3 runs (18 atoms, spin-polarised): from 14 s (12 k-points, bands at 14 k-points) to 60 s (75 k-points, bands at 31 k-points) on 16 vCPUs, summing to 1.7 min.", "r²SCAN+rVV10+SOC single point with band energies, 2 runs (18 atoms, 12 k-points): 82 s (bands at 14 k-points) and 17 min (with a search for the band edges over many further k-points) on 16 vCPUs.", "Together these used 7.5 vCPU-hours."]}}